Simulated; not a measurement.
{"formula": "La2CuZn4Si3", "space_group": "P-4m2", "property": "relaxed structure and formation energy", "method": {"name": "r²SCAN", "program": "dft", "known_error": "On alloys and other crystals with few anions or none in our tests, it missed measured formation enthalpies by 0.05 eV per atom and volumes by 1.5% on average. Its competing phases and elements may have used any of our builds. Put on one zero, their energies agreed within 0.13 meV per atom in nine of ten, but about one magnetic run in fifty ended in another state."}, "notes": ["A learned potential took the relaxation's first steps, and DFT finished it. No distortion of lower symmetry was looked for, except any that an order of spins or orbitals brings, so the crystal may be unstable against one.", "The hull is built from a list of measured and predicted phases of these elements, in the same method. Most of those were relaxed by a learned potential and then loosely by DFT, which in a few left the potential's cell as it was.", "In our tests the cohesive energies of 22 transition metals missed by 0.4 eV per atom on average, and a compound carries its elements' errors in proportion.", "The states at the Fermi level are averaged over about 0.1 eV.", "A label such as Zn1 counts that element's sites, in the structure's order.", "The formation energy is relative to double hcp La, fcc Cu, hcp Zn and diamond Si.", "Our list of phases has no other structure of this formula, so none was compared."], "structure": {"cell": {"a": 4.208, "c": 10.337}, "sites": [["La", "2g", 0, 0.5, 0.2484], ["Cu", "1a", 0, 0, 0], ["Zn", "1c", 0.5, 0.5, 0.5], ["Zn", "1d", 0, 0, 0.5], ["Zn", "2g", 0, 0.5, 0.8746], ["Si", "1b", 0.5, 0.5, 0], ["Si", "2g", 0, 0.5, 0.6372]], "relaxed_in": "r²SCAN", "before_relaxation": {"source": "a calculated one from the Alexandria database", "space_group": "P-4m2", "cell": {"a": 4.222, "c": 10.425}, "sites": [["La", "2g", 0, 0.5, 0.2487], ["Cu", "1a", 0, 0, 0], ["Zn", "1c", 0.5, 0.5, 0.5], ["Zn", "1d", 0, 0, 0.5], ["Zn", "2g", 0, 0.5, 0.8738], ["Si", "1b", 0.5, 0.5, 0], ["Si", "2g", 0, 0.5, 0.6384]]}}, "values": {"formation_energy_eV_per_atom": -0.479, "energy_above_hull_meV_per_atom": 57, "cohesive_energy_eV_per_atom": 3.64, "band_gap_eV": 0.0, "states_at_fermi_level_per_eV_per_atom": 0.2, "unenhanced_sommerfeld_coefficient_mJ_per_K2_per_mol_of_atoms": 0.46, "density_g_per_cm3": 6.23, "volume_Å3_per_atom": 18.31, "magnetic_order": "none", "dimensions_of_bonding": 3, "is_polar": false, "nearest_neighbours_Å": {"Zn–Si": 2.45, "Cu–Zn": 2.47, "La–Si": 3.2}, "neighbours": {"La": "6 Si (4 at 3.20 and 2 at 3.32 Å), 8 Zn (4 at 3.24 and 4 at 3.35 Å) and 2 Cu at 3.32 Å", "Cu": "4 Zn at 2.47 Å, 4 Si at 2.98 Å and 4 La at 3.32 Å", "Zn1 and Zn2": "4 Si at 2.54 Å, 4 Zn at 2.98 Å and 4 La at 3.35 Å", "Zn3": "3 Si (1 at 2.45 and 2 at 2.47 Å), 2 Cu at 2.47 Å and 4 La at 3.24 Å", "Si1": "4 Zn at 2.47 Å, 4 Cu at 2.98 Å and 4 La at 3.32 Å [distorted cuboctahedron]", "Si2": "5 Zn (1 at 2.45 and 4 at 2.54 Å) and 4 La at 3.20 Å"}, "lowest_mixture_of_other_formulas": [{"formula": "La2Zn6Si3", "space_group": "P-62m", "share_of_atoms": 0.426, "formation_energy_eV_per_atom": -0.476, "structure_is_by_analogy": true}, {"formula": "LaCu2Si2", "space_group": "I4/mmm", "share_of_atoms": 0.25, "formation_energy_eV_per_atom": -0.615, "structure_is_from": "the Materials Project"}, {"formula": "La3Zn2Si4", "space_group": "C2/m", "share_of_atoms": 0.189, "formation_energy_eV_per_atom": -0.773, "structure_is_from": "Alexandria"}, {"formula": "LaZn13", "space_group": "Fm-3c", "share_of_atoms": 0.136, "formation_energy_eV_per_atom": -0.249, "structure_is_from": "the Materials Project"}], "energy_above_that_mixture_meV_per_atom": 57}, "notes_on_the_results": {"notes": ["No lower state came from starting with parallel spins."]}, "run_times": {"relaxation_and_ground_state": ["The learned potential PET-MAD, first guess at the structure, which DFT may not use (10 atoms): 12 s on 4 vCPUs (Intel Xeon).", "r²SCAN single point, 5 runs (10 atoms): from 7 s (196 k-points, light settings) to 27 s (486 k-points) on 4 vCPUs, summing to 65 s.", "r²SCAN relaxation (10 atoms, 200 k-points, 5 steps): 22 s on 4 vCPUs (AMD EPYC).", "r²SCAN single point with band energies (10 atoms, 256 k-points, bands at 126 k-points): 19 s on 16 vCPUs (Intel Xeon).", "Together these used 12 vCPU-minutes."]}}